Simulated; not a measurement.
{"formula": "Al2SeSBr2", "space_group": "Cm", "property": "orbital make-up of the electronic states", "method": {"name": "r²SCAN+rVV10, with Löwdin's projections of the states", "program": "our DFT code", "known_error": "In our tests on 61 crystals, our DFT code and VASP agreed within 0.05 eV on a centre and 1 point on a share nine times in ten, but another choice of orbitals often changes a share by 10 to 60% of itself, and typically moves a centre by 0.1 eV, or by 0.3 for an early metal's d and 0.7 for a metal's p."}, "notes": ["Our DFT code projects the states on free atoms' orbitals, made orthogonal by Löwdin's method, and our own script averages over energy, so counts and shares are approximate.", "A shell's centre is the mean energy of the middle 80% of its filled states, over all its element's atoms, and its marks are the means around their 10% and 90% points. Its count includes its share of the bonds, so a formally empty shell has one too.", "Energies are from the valence-band top, and states are counted down to −17 eV. A shell may have gaps between its marks, so its centre is a mean and needn't be a level. Weight in a distant band can pull a mark far out, and the centre too.", "The shares of the highest filled and the lowest empty state are means over any states that are degenerate with them. Those within 0.3 eV can differ, since a flatter band nearby can outweigh that state.", "These states are calculated without spin–orbit coupling, which would split Br 4p and Se 4p.", "The remaining notes are on the crystal's structure and ground state.", "The gap in r²SCAN+rVV10 is typically 20 to 30% too narrow, by our tests."], "caution": "Some of these results are doubtful; see the notes after them.", "structure": {"cell": {"a": 14.276, "b": 3.752, "c": 6.77, "beta": 116.49}, "sites": [["Al", "2a", 0, 0, 0], ["Al", "2a", 0.3518, 0, 0.0945], ["Se", "2a", 0.5429, 0, 0.2484], ["S", "2a", 0.8193, 0, 0.8733], ["Br", "2a", 0.0603, 0, 0.7437], ["Br", "2a", 0.2901, 0, 0.3484]], "relaxed_in": "r²SCAN+rVV10", "starting_structure": "a calculated one from the Open Quantum Materials Database"}, "values": {"filled_shells": {"Al 3p": {"electrons_per_atom": 1.6, "centre_eV": null, "lower_mark_eV": null, "upper_mark_eV": -1.5}, "Se 4p": {"electrons_per_atom": 4.5, "centre_eV": -1.92, "lower_mark_eV": -4.6, "upper_mark_eV": -0.6}, "S 3p": {"electrons_per_atom": 4.7, "centre_eV": -2.46, "lower_mark_eV": -4.9, "upper_mark_eV": -0.8}, "Br 4p": {"electrons_per_atom": 5.4, "centre_eV": -1.56, "lower_mark_eV": -3.6, "upper_mark_eV": -0.4}}, "shares_within_0.3_eV_of_the_valence_band_top_percent": {"Br 4p": 77, "Se 4p": 13, "S 3p": 8, "Al 3p": 1, "the rest": 1}, "shares_within_0.3_eV_of_the_conduction_band_bottom_percent": {"Al 3p": 34, "Se 4p": 3, "S 3p": 3, "Br 4p": 2, "the rest": 57}, "shares_of_the_highest_filled_state_percent": {"Br 4p": 78, "Se 4p": 15, "S 3p": 5, "the rest": 1}, "shares_of_the_lowest_empty_state_percent": {"Al 3p": 36, "Se 4p": 4, "S 3p": 3, "Br 4p": 1, "the rest": 56}}, "ground_state": {"method": "r²SCAN+rVV10", "program": "our DFT code", "energy_above_hull_meV_per_atom": 17, "magnetic_order": "none"}, "notes_on_the_results": {"notes": ["Part of Al 3p lies far down, among the s bands, which pull its lower mark down to −13.5 eV, and can pull its centre too, which comes out at −5.94 eV, so neither is given as a value.", "The rest of the states lies in shells that aren't named, such as most elements' outer s, or in no orbital, as between the atoms. At the conduction-band bottom it is so large that the named shells are a poor description."]}, "run_times": {"this_property": ["Our DFT code, r²SCAN+rVV10 single point with density of states (6 atoms, 196 k-points, 2,025-point k-mesh for the density of states): 40 s on 16 vCPUs (Intel Xeon)."]}}